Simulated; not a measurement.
{"formula": "Rh2Pt", "space_group": "P-3m1", "property": "orbital make-up of the electronic states", "method": {"name": "r²SCAN, with Löwdin's projections of the states", "program": "our DFT code", "known_error": "In our tests on 61 crystals, our DFT code and VASP agreed within 0.05 eV on a centre and 1 point on a share nine times in ten, but another choice of orbitals often changes a share by 10 to 60% of itself, and typically moves a centre by 0.1 eV, or by 0.3 for an early metal's d and 0.7 for a metal's p."}, "notes": ["Our DFT code projects the states on free atoms' orbitals, made orthogonal by Löwdin's method, and our own script averages over energy, so counts and shares are approximate.", "A shell's centre is the mean energy of the middle 80% of its filled states, over all its element's atoms, and its marks are the means around their 10% and 90% points. Its count includes its share of the bonds, so a formally empty shell has one too.", "Energies are from the Fermi level, and states are counted down to −12 eV. A shell may have gaps between its marks, so its centre is a mean and needn't be a level. Weight in a distant band can pull a mark far out, and the centre too.", "Densities of states are of both spins, and are converged to about 5%, except beside narrow peaks and in dips. Those at the Fermi level are averaged over about 0.1 eV, so beside a steep edge they take in its tail.", "The rest of the states lies in shells that aren't named, such as most elements' outer s, or in no orbital, as between the atoms. Most metals' empty p shells aren't projected on, so their neighbours' counts and shares take in part of that weight.", "These states are calculated without spin–orbit coupling, which would split Pt 5d."], "values": {"filled_shells": {"Rh 4d": {"electrons_per_atom": 8.1, "centre_eV": -3.04, "lower_mark_eV": -5.6, "upper_mark_eV": -0.6}, "Pt 5d": {"electrons_per_atom": 8.9, "centre_eV": -3.87, "lower_mark_eV": -6.3, "upper_mark_eV": -1.0}}, "states_at_the_fermi_level_per_eV_per_atom": 1.5, "mean_states_per_eV_per_atom_in_ranges_from_the_fermi_level": {"−1.5 to 0 eV": 1.18, "−0.3 to 0 eV": 1.25, "0 to 0.3 eV": 1.86, "0 to 1.5 eV": 0.91}, "shares_at_the_fermi_level_percent": {"Rh 4d": 71, "Pt 5d": 25, "the rest": 4}, "states_at_the_fermi_level_per_eV_per_atom_of_its_element": {"Rh 4d": 1.61, "Pt 5d": 1.13}}, "structure": {"cell": {"a": 2.722, "c": 6.666}, "sites": [["Rh", "2d", "1/3", "2/3", 0.3404], ["Pt", "1a", 0, 0, 0]], "relaxed_in": "r²SCAN", "starting_structure": "a calculated one from the Alexandria database"}, "ground_state": {"method": "r²SCAN", "program": "our DFT code", "energy_above_hull_meV_per_atom": 18, "magnetic_order": "none"}, "notes_on_the_results": {"notes": ["Within 1.5 eV of the Fermi level the density of states, per eV and atom and averaged over about 0.1 eV, is highest (2.02) at +0.25 eV. Within 1.5 eV of the Fermi level it is lowest (0.24) at +1.45 eV.", "The remaining notes are on the crystal's structure and ground state.", "Another structure of this formula, one from OQMD in space group Pnma, lies 14 meV per atom below the crystal."]}, "run_times": {"this_property": ["Our DFT code, r²SCAN single point with density of states (3 atoms, 1,350 k-points, 7,840-point k-mesh for the density of states): 37 s on 4 vCPUs (Intel Xeon)."]}}